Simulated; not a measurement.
{"reaction": "Ir(hfac)(CO)2 → Ir(CO)2 + hfac", "what": "Loss of hfac from dicarbonyl(hexafluoroacetylacetonato)iridium as a radical, in the gas", "ligands": {"hfac": "hexafluoroacetylacetonato", "CO": "carbonyl"}, "about": "Each species is calculated as one uncharged molecule in vacuum, in its lowest form found, whatever its form in a real solid, liquid or vapour. Molecules are chosen to fill series, and some have never been made.", "series": ["Loss of X from Ir(CO)2X as a radical, in the gas"], "method": {"program": "The DFT code, in Gaussian basis sets, with all electrons and scalar relativity (X2C).", "structures": "Shapes, conformers and spins were searched with the learned potential OrbMol-v2. The lowest few of each spin were then relaxed in PBE0-D3(BJ), which also gave the harmonic vibrations. That used x2c-TZVPPall on C and H, and the energies' basis on other atoms.", "energies": "Single points on those structures, each with a search for lower electronic states, in x2c-TZVPPall (quadruple zeta from K on) with added diffuse functions, and with no counterpoise correction. Open shells are unrestricted, and so is a singlet where that lowers it. Each species has the spin that is lowest in ωB97M-V, which is the main method. ωB97M(2) is a double hybrid. Its second-order term can fail badly for a partly filled d shell, above all in the first row.", "CCSD(T)": "On restricted Hartree–Fock orbitals, in x2c-TZVPPall, plus MP2's change on going to x2c-QZVPPall with added diffuse functions. Hf to Hg instead have cc-pwCVTZ-PP and cc-pwCVQZ-PP, with core potentials. The valence is correlated, with any shells just under it, and the rest is frozen. It isn't extrapolated to a complete basis.", "thermal_terms": "An ideal gas at 1 bar, of rigid rotors with PBE0-D3(BJ)'s unscaled harmonic vibrations. The entropy of modes under about 100 cm⁻¹ is damped by Grimme's formula. Only one conformer counts, so entropies and free energies of floppy molecules are rough. All the methods share these terms, and the spin–orbit shift.", "charges_and_bond_orders": "Intrinsic charges and spin populations come from the DFT code's own form of intrinsic atomic orbitals, and bond orders are Wiberg–Mayer indices in similar orbitals.", "spin_orbit_coupling": "Its shift is that of self-consistent two-component PBE0, in a triple-zeta basis with spin–orbit core potentials on heavy atoms. A light degenerate radical has its first-order lowering instead, and a free F, Cl or Br atom has its hydride's shift plus that lowering (an atom's from the DFT code's built-in PBE atom)."}, "check_against_measurements": "This reaction counts as unchecked, as the check had too few cases like it. On 30 measured transition metals' bond enthalpies (nearly all to F, Cl or methyl, and none of them to Zr or Hf), ωB97M-V is off by a mean of 18 kJ/mol (4.8%), and passes the marks that were set beforehand.", "check_of_the_search": "Of 139 random reactions that were searched again, with 2.5 times the effort and other random starts, 0 of 263 species and 2 of 32 saddles came out over 4 kJ/mol lower. The largest fall in a barrier was 41 kJ/mol (13%). The reaction enthalpies moved by a mean of 0.1 kJ/mol (0.04%). That leaves out 1 whose repeat hadn't ended.", "doubts": ["Some of these results are doubtful; see the notes after them."], "products_less_reactants": {"enthalpy_at_298_K_kJ_per_mol": {"ωB97M-V": 434.6, "PBE0-D3(BJ)": 449.9, "r²SCAN-D4": 464.0, "ωB97M(2)": 472.2, "CCSD(T)": 456.1}, "agreement": "The 5 values agree on its sign. They span 38 kJ/mol, or 9% of ωB97M-V's.", "its_parts_kJ_per_mol": {"ωB97M-V electronic energy": 477.6, "spin–orbit shift": -30.2, "PBE0-D3(BJ) zero-point energy": -16.8, "heating to 298 K": 4.1}, "PBE0-D3(BJ)_entropy_at_298_K_J_per_mol_K": 215, "ωB97M-V_Gibbs_energy_at_1_bar_kJ_per_mol": {"298 K": 371, "500 K": 326, "700 K": 282}, "D3(BJ)_dispersion's_part_of_PBE0's_value_kJ_per_mol": 14.3}, "the_broken_bond_in_PBE0-D3(BJ)": {"ligand": "hfac", "binds": "by 2 of its 2 possible donor atoms", "distances_Å": {"Ir–O": [2.032, 2.032]}, "sum_of_those_bonds'_orders": 0.65, "ligand's_intrinsic_charge_e": -0.54, "ligand's_Bader_charge_e": -0.66, "electronic_energy_to_part_the_unrelaxed_fragments_kJ_per_mol": 586, "their_relaxation_afterwards_kJ_per_mol": {"the rest": -56, "the ligand": -37}}, "ceilings_on_the_rate": {"method": "A rough ceiling, as no path was searched: the equilibrium constant, times the rate at which the two products would rejoin if every collision of hard spheres 5 Å across did so, and at most kT/h. A barrier to rejoining, a change of spin or the need to line up makes the real rate lower, perhaps by powers of ten. It's the forward rate alone, in the high-pressure limit, so a small molecule at a reactor's pressure can be far slower, and a surface far faster. The rates aren't checked against measurements, and an error of 10 kJ/mol changes one 8-fold at 300 °C. The methods share their entropies, whose error can be tenfold too, and isn't in the spread.", "200 °C": {"log10_of_the_rate_per_s": {"ωB97M-V": -27.1, "PBE0-D3(BJ)": -28.8, "r²SCAN-D4": -30.4, "ωB97M(2)": -31.3, "CCSD(T)": -29.5}, "spread_across_methods_in_powers_of_ten": 4.2, "in_ωB97M-V": {"set_by": "the products' parting", "ΔH_kJ_per_mol": 435, "log10_of_the_prefactor_of_exp(−ΔH/RT)_per_s": 20.9}}, "300 °C": {"log10_of_the_rate_per_s": {"ωB97M-V": -18.7, "PBE0-D3(BJ)": -20.1, "r²SCAN-D4": -21.4, "ωB97M(2)": -22.2, "CCSD(T)": -20.7}, "spread_across_methods_in_powers_of_ten": 3.4, "in_ωB97M-V": {"set_by": "the products' parting", "ΔH_kJ_per_mol": 435, "log10_of_the_prefactor_of_exp(−ΔH/RT)_per_s": 20.9}}, "400 °C": {"log10_of_the_rate_per_s": {"ωB97M-V": -12.9, "PBE0-D3(BJ)": -14.1, "r²SCAN-D4": -15.2, "ωB97M(2)": -15.8, "CCSD(T)": -14.5}, "spread_across_methods_in_powers_of_ten": 2.9, "in_ωB97M-V": {"set_by": "the products' parting", "ΔH_kJ_per_mol": 434, "log10_of_the_prefactor_of_exp(−ΔH/RT)_per_s": 20.8}}}, "species": [{"species": "Ir(hfac)(CO)2", "name": "dicarbonyl(hexafluoroacetylacetonato)iridium", "formula": "C7HF6IrO4", "spin": "singlet", "spins_tried": ["singlet", "triplet"], "starts_relaxed": {"by the learned potential": 30, "by DFT, until clearly higher": 6}, "in_PBE0-D3(BJ)": {"bonds_to_the_centre": [{"ligand": "hfac", "count": 1, "binds": "by 2 of its 2 possible donor atoms", "distances_Å": {"Ir–O": [2.032, 2.032]}, "sum_of_those_bonds'_orders": 0.65, "ligand's_intrinsic_charge_e": -0.54}, {"ligand": "CO", "count": 2, "distances_Å": {"Ir–C": 1.835}, "bond_order": 1.14, "relaxed_force_constant_N_per_m": 443, "ligand's_intrinsic_charge_e": 0.0}], "angles_degrees": {"C–Ir–C": [89], "C–Ir–O": [92, 179], "O–Ir–O": [88]}, "centre's_charge_e": {"intrinsic": 0.53, "Bader": 0.84}, "dipole_moment_D": 0.81, "highest_filled_level_eV": -7.57, "orbital_gap_eV": 4.36, "zero_point_energy_kJ_per_mol": 226.3, "entropy_at_298_K_J_per_mol_K": 555, "strongest_harmonic_infrared_bands_[cm⁻¹,km/mol]": [[1207, 485], [1246, 492], [1282, 448], [2123, 959], [2188, 912]], "atoms_Å": "Ir 0.000 0.000 0.000; F 2.287 -4.423 1.947; C 1.753 -3.242 2.256; F 2.674 -2.526 2.896; F 0.735 -3.452 3.087; C 1.267 -2.484 1.013; O 0.779 -1.359 1.294; C 1.396 -3.074 -0.236; C 0.964 -2.438 -1.390; C 1.134 -3.140 -2.743; F 1.682 -4.348 -2.617; F -0.049 -3.282 -3.336; F 1.916 -2.413 -3.538; O 0.426 -1.306 -1.498; H 1.842 -4.052 -0.311; C -0.375 1.166 1.367; O -0.605 1.885 2.220; C -0.700 1.215 -1.185; O -1.133 1.965 -1.925"}}, {"species": "Ir(CO)2", "name": "dicarbonyliridium", "formula": "C2IrO2", "spin": "doublet", "⟨S²⟩_in_ωB97M-V": 0.754, "starts_relaxed": {"by the learned potential": 16, "by DFT, until clearly higher": 6}, "in_PBE0-D3(BJ)": {"bonds_to_the_centre": [{"ligand": "CO", "count": 2, "distances_Å": {"Ir–C": 1.907}, "bond_order": 0.9, "relaxed_force_constant_N_per_m": 294, "ligand's_intrinsic_charge_e": -0.01}], "angles_degrees": {"C–Ir–C": [180]}, "centre's_charge_e": {"intrinsic": 0.02, "Bader": 0.24}, "centre's_intrinsic_spin_population": 1.06, "dipole_moment_D": 0.0, "highest_filled_level_eV": -6.59, "orbital_gap_eV": 3.29, "zero_point_energy_kJ_per_mol": 42.4, "entropy_at_298_K_J_per_mol_K": 309, "strongest_harmonic_infrared_bands_[cm⁻¹,km/mol]": [[419, 161], [2113, 2260]], "atoms_Å": "Ir 0.000 0.000 0.000; C -1.595 0.411 0.961; O -2.544 0.655 1.533; C 1.595 -0.411 -0.962; O 2.544 -0.655 -1.534"}}, {"species": "hfac", "name": "the neutral radical of the hexafluoroacetylacetonato ligand", "formula": "C5HF6O2", "smiles": "[O]C(=CC(=O)C(F)(F)F)C(F)(F)F", "spin": "doublet", "⟨S²⟩_in_ωB97M-V": 0.775}], "notes_on_the_results": {"doubts": ["Ir(CO)2 has a degenerate ground state, whose spin–orbit lowering (about 42 kJ/mol to first order) is treated only roughly, and may be missed in part or wholly. Every method shares that error."]}, "run_times": ["search over shapes, conformers and spins, with the learned potential OrbMol-v2, 3 runs (5 to 19 atoms): 24 to 124 s each on 4 vCPUs (AMD EPYC).", "PBE0-D3(BJ) relaxations and vibrations, in the DFT code (19 atoms): 1,251 s on 16 vCPUs (AMD EPYC).", "single points in four functionals, with PBE0's charges and bond orders, in the DFT code (19 atoms): 160 s on 16 vCPUs (AMD EPYC).", "PBE0-D3(BJ) relaxations and vibrations, in the DFT code (5 atoms): 2,210 s on 4 vCPUs (AMD EPYC).", "single points in four functionals, with PBE0's charges and bond orders, in the DFT code (5 atoms): 365 s on 4 vCPUs (AMD EPYC).", "PBE0-D3(BJ) relaxations and vibrations, in the DFT code (14 atoms): 222 s on 8 vCPUs (AMD EPYC).", "single points in four functionals, with PBE0's charges and bond orders, in the DFT code (14 atoms): 73 s on 8 vCPUs (AMD EPYC).", "PBE0 single points without and with spin–orbit coupling, in the DFT code, 2 runs (14 to 19 atoms): 38 to 154 s each on 8 vCPUs (AMD EPYC).", "CCSD(T) in a triple-zeta basis, and MP2 in a quadruple-zeta one, in the DFT code (19 atoms): 68 s on one H200.", "PBE0 single points without and with spin–orbit coupling, in the DFT code (5 atoms): 34 s on 4 vCPUs (AMD EPYC).", "CCSD(T) in a triple-zeta basis, and MP2 in a quadruple-zeta one, in the DFT code (5 atoms): 175 s on 8 vCPUs (AMD EPYC).", "CCSD(T) in a triple-zeta basis, and MP2 in a quadruple-zeta one, in the DFT code (14 atoms): 47 s on one H100.", "PBE0-D3(BJ) single points of the two unrelaxed fragments, in the DFT code (14 atoms): 17 s on 8 vCPUs (AMD EPYC)."]}